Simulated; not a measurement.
{"formula": "Ba2InMoO6", "space_group": "I4/mmm", "property": "magnetic ordering temperature, exchange couplings and magnons", "method": {"name": "r²SCAN+U (U = 2.7 eV on Mo) fit to collinear orders' energies, with a classical Monte Carlo", "program": "The DFT code and UppASD 6.0.2", "known_error": "On oxides and fluorides with a U it was mostly too low, and came within a quarter of the measured ordering temperature for 7 of 9 in our first test but only 1 of 11 in a second, where it gave 0.1 to 2 times the measured one, and it was far too high for a ferromagnetic iodide."}, "notes": ["The couplings are from the energies of collinear orders, with the relaxed crystal held. 14 runs were made, in cells of up to 40 atoms. The k-meshes have 16 to 36 points.", "The Curie–Weiss temperature is much rougher than an ordering temperature, and can have the wrong sign where couplings compete.", "A coupling's neighbours are the number of such pairs that an atom of its first site has, on average.", "With the same couplings, quantum spins S would have mean-field and Curie–Weiss temperatures (S + 1)/S times as large as these classical ones.", "With a U the couplings and magnons may still be too strong. Classical spins order too low, which can hide that in the temperature.", "The remaining notes are on the crystal's structure and ground state.", "The gap in r²SCAN+U may be too narrow, but a U on Mo or W can also open a gap in a crystal that is really a metal.", "r²SCAN+U can choose the wrong magnetic order, or give one to a crystal that really has none.", "A U can give moments to a compound with one d electron that really has none, as it does the metal SrVO₃, and VO₂, whose ions really pair."], "caution": "Some of these results are doubtful; see the notes after them.", "values": {"neel_temperature_K": 11, "mean_field_temperature_K": 28, "curie_weiss_temperature_K": -30, "model_keeps_the_order": true, "magnon_bandwidth_meV": 14, "fastest_magnon_speed_km_per_s": 9.1, "mean_spins_with_what_they_induce_μB": {"Mo": 1.0}, "chief_couplings": [{"pair": "Mo–Mo", "distance_Å": 5.83, "neighbours": 8, "spins": "half opposed", "J_meV": -0.01}, {"pair": "Mo–Mo", "distance_Å": 5.89, "neighbours": 4, "spins": "opposed", "J_meV": -1.84}, {"pair": "Mo–Mo", "distance_Å": 8.33, "neighbours": 4, "spins": "parallel", "J_meV": -0.06}]}, "structure": {"cell": {"a": 5.887, "c": 8.165}, "sites": [["Ba", "4d", 0, 0.5, 0.25], ["In", "2a", 0, 0, 0], ["Mo", "2b", 0, 0, 0.5], ["O", "4e", 0, 0, 0.2667], ["O", "8h", 0.2579, 0.2579, 0]], "relaxed_in": "r²SCAN+U (U = 2.7 eV on Mo)", "starting_structure": "a calculated one from the Alexandria database"}, "ground_state": {"method": "r²SCAN+U", "program": "dft", "energy_above_hull_meV_per_atom": 0, "magnetic_order": "antiferromagnetic"}, "notes_on_the_results": {"notes": ["They are fitted to E = −Σ J e·e over pairs of unit vectors, so a positive J favours parallel spins. There are 4 couplings, out to 8.3 Å, which take in those of longer bonds. Of the couplings, 1 is too small to tell from none, and taken as none. The fit misses the energies by 0.02 meV per spin, where those energies span 7.4 meV per spin.", "All of one atom's couplings add up to: Mo +7.14 meV. In such a sum each counts as positive where it favours this order. In the model, parallel spins lie 7.4 meV per spin above this order, with the structure held.", "In the model this order is stable against every small turn, so no spiral, canting or other order lies lower.", "In one direction its order has next to no stiffness, since its layers or chains are hardly coupled or since couplings cancel, and a lone layer or chain of such spins never quite orders. So the Monte Carlo's figure is only an estimate: the temperature at which the order spreads across the finite sample that was simulated, or across one of its layers. Whether and where the real crystal orders would depend on its anisotropy and on quantum fluctuations, which are left out.", "The magnons are from linear spin-wave theory without anisotropy. The long waves' speed in the slowest direction couldn't be settled."]}, "run_times": {"this_property": ["r²SCAN+U single point, 10 runs (spin-polarised): from 14 s (20 atoms, 36 k-points) to 42 s (40 atoms, 16 k-points) on 4 vCPUs (AMD EPYC), summing to 4.4 min.", "r²SCAN+U single point, 4 runs (40 atoms, 16 k-points, spin-polarised): 14 to 25 s each on 16 vCPUs (AMD EPYC), summing to 78 s.", "UppASD, classical Heisenberg Monte Carlo temperature scan with the model's ground state and spin waves (2 spins and 16 couplings per cell, supercells of some thousands of spins): 53 s on 16 vCPUs (AMD EPYC).", "Together these used 52 vCPU-minutes."]}}